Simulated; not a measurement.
{"formula": "CsDyMnCl6", "space_group": "P312", "property": "magnetic ground state among collinear orders", "method": {"name": "r²SCAN+U+rVV10 (U = 1.7 eV on Mn)", "program": "our DFT code", "known_error": "On oxides and halides with a U in our tests, it told rightly whether a magnet has a net moment or is an antiferromagnet in 158 of 184, missed measured ordered moments by 0.3 μB on average, and gave an order to 10 of 11 that really have none. Its competing phases and elements may have used any of our builds. Put on one zero, their energies agreed within 0.13 meV per atom in nine of ten, but about one magnetic run in fifty ended in another state."}, "notes": ["The moments are spins alone, and a site's is that within a sphere whose radius is about 0.4 of its atom's shortest bond.", "Dy is calculated as trivalent, with its 4f electrons held in the core, so their moment and levels are left out. Its PAW file is pslibrary's, regenerated with an added f projector that was set by agreement with VASP.", "In our tests on five chlorides and bromides, the gap in r²SCAN with a U was up to 1.5 eV too narrow."], "caution": "Some of these results are doubtful; see the notes after them.", "structure": {"cell": {"a": 6.726, "c": 7.639}, "sites": [["Cs", "1a", 0, 0, 0], ["Dy", "1d", "1/3", "2/3", 0.5], ["Mn", "1f", "2/3", "1/3", 0.5], ["Cl", "6l", 0.3791, 0.0099, 0.3047]], "relaxed_in": "r²SCAN+U+rVV10 (U = 1.7 eV on Mn)", "starting_structure": "a calculated one from the Alexandria database"}, "values": {"magnetic_order_without_4f_moments": "ferromagnetic", "kind_of_order_is_decided_in_this_method": false, "net_moment_without_4f_moments_μB_per_formula_unit": 5.0, "magnetisation_without_4f_moments_T": 0.19, "site_moments_without_4f_moments_μB": {"Mn": 4.51}, "list_of_orders": [{"order": "spins opposed in 2/3 of the Mn–Mn pairs at 6.73 Å and all at 7.64 Å", "energy_meV_per_magnetic_atom": -0.1}, {"order": "spins opposed in 2/3 of the Mn–Mn pairs at 6.73 Å and none at 7.64 Å", "energy_meV_per_magnetic_atom": -0.1}, {"order": "spins opposed in none of the Mn–Mn pairs at 6.73 Å and all at 7.64 Å", "energy_meV_per_magnetic_atom": 0.0}, {"order": "parallel spins", "energy_meV_per_magnetic_atom": 0}]}, "ground_state": {"method": "r²SCAN+U+rVV10", "program": "our DFT code", "energy_above_hull_meV_per_atom": 45}, "notes_on_the_results": {"notes": ["By their coarse meshes of k-points, the list's energies can be several meV off.", "The magnetic order is undecided, since the lowest states are too close to rank with confidence. One of them has opposed spins and no net moment, and the values are for another.", "No state is clearly lower than this one, of those found from four collinear starts. The list's distances and energies, per Mn, are from rougher runs with fewer k-points, on the structure relaxed from parallel spins. With the full k-points, and relaxed only where that promised a gain, the best other state lies 0.1 meV per Mn lower. That is so slight that parallel spins are shown by convention. The gap depends on the order: in r²SCAN+U+rVV10 and on the same k-points, another state, with opposed spins and no net moment, has a gap that is 0.07 eV wider."]}}